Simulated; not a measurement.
{"formula": "KNa2LiBr4", "space_group": "Cmcm", "property": "relaxed structure and formation energy", "method": {"name": "r²SCAN+rVV10", "program": "dft"}, "notes": ["A learned potential took the relaxation's first steps, and DFT finished it. No distortion of lower symmetry was looked for, except any that an order of spins or orbitals brings, so the crystal may be unstable against one.", "The hull is built from a list of measured and predicted phases of these elements, in the same method. Most of those were relaxed by a learned potential and then loosely by DFT, which in a few left the potential's cell as it was.", "A label such as Br1 counts that element's sites, in the structure's order.", "The formation energy is relative to bcc K, bcc Na, bcc Li and solid Br₂.", "Our list of phases has no other structure of this formula, so none was compared.", "The gap of a halide in r²SCAN+rVV10 is typically 25 to 35% too narrow, by our tests."], "structure": {"cell": {"a": 4.229, "b": 14.231, "c": 14.532}, "sites": [["K", "4c", 0, 0.1165, 0.25], ["Na", "8f", 0, 0.3707, 0.0504], ["Li", "4c", 0, 0.8447, 0.25], ["Br", "4a", 0, 0, 0], ["Br", "4c", 0, 0.44, 0.25], ["Br", "8f", 0, 0.263, 0.618]], "relaxed_in": "r²SCAN+rVV10", "before_relaxation": {"source": "a calculated one from the Alexandria database", "space_group": "Cmcm", "cell": {"a": 4.297, "b": 14.594, "c": 14.978}, "sites": [["K", "4c", 0, 0.1176, 0.25], ["Na", "8f", 0, 0.3698, 0.0486], ["Li", "4c", 0, 0.8445, 0.25], ["Br", "4a", 0, 0, 0], ["Br", "4c", 0, 0.4394, 0.25], ["Br", "8f", 0, 0.2613, 0.6191]]}}, "values": {"formation_energy_eV_per_atom": -1.812, "energy_above_hull_meV_per_atom": 17, "cohesive_energy_eV_per_atom": 3.15, "band_gap_eV": 4.97, "gap_is_direct": true, "least_direct_gap_eV": 4.97, "density_g_per_cm3": 3.13, "volume_Å3_per_atom": 27.33, "magnetic_order": "none", "dimensions_of_bonding": 3, "is_polar": false, "nearest_neighbours_Å": {"Li–Br": 2.46, "Na–Br": 2.89, "K–Br": 3.28}, "neighbours": {"K": "8 Br (2 at 3.28, 4 at 3.33 and 2 at 3.99 Å) and 3 Li (1 at 3.87 and 2 at 3.88 Å) [1 more Br at 4.60 Å]", "Na": "6 Br at 2.89 to 3.06 Å [NaBr₆ octahedron, angles 84 to 97°]", "Li": "4 Br (2 at 2.46 and 2 at 2.51 Å) [LiBr₄ tetrahedron, angles 103 to 115°]", "Br1": "4 Na at 2.90 Å and 2 K at 3.99 Å", "Br2": "2 Li at 2.51 Å (115° apart), 2 Na at 3.06 Å and 2 K at 3.28 Å", "Br3": "1 Li at 2.46 Å, 3 Na (1 at 2.89 and 2 at 3.01 Å) and 2 K at 3.33 Å"}, "shortest_distances_of_other_pairs_Å": {"Na–Li": 3.61, "Na–Na": 3.96}, "lowest_mixture_of_other_formulas": [{"formula": "NaBr", "space_group": "Fm-3m", "share_of_atoms": 0.5, "formation_energy_eV_per_atom": -1.8, "structure_is_from": "the Materials Project"}, {"formula": "KBr", "space_group": "Fm-3m", "share_of_atoms": 0.25, "formation_energy_eV_per_atom": -1.979, "structure_is_from": "the Materials Project"}, {"formula": "LiBr", "space_group": "Fm-3m", "share_of_atoms": 0.25, "formation_energy_eV_per_atom": -1.736, "structure_is_from": "the Materials Project"}], "energy_above_that_mixture_meV_per_atom": 17}, "notes_on_the_results": {"notes": ["Through its 6 Br, Na shares edges with 5 Na and 2 Li, and corners with 3 Na (Na–Br–Na 142 to 180°) and 1 Li. Through its 4 Br, Li shares edges with 4 Na, and corners with 2 Na and 2 Li (Li–Br–Li 115°). That count leaves out K.", "No moments survive from a start with parallel spins.", "The band gap is direct, at Γ."], "on_the_method": {"known_error": "On compounds with a large volume per atom in our tests, it missed measured formation enthalpies by 0.06 eV per atom and volumes by 1.7% on average. Its competing phases and elements may have used any of our builds. Put on one zero, their energies agreed within 0.13 meV per atom in nine of ten, but about one magnetic run in fifty ended in another state."}}, "run_times": {"relaxation_and_ground_state": ["The learned potential PET-MAD, first guess at the structure, which DFT may not use (16 atoms): 11 s on 4 vCPUs (Intel Xeon).", "r²SCAN+rVV10 single point (16 atoms, 24 k-points, spin-polarised): 11 s on 4 vCPUs (AMD EPYC).", "r²SCAN+rVV10 single point (16 atoms, 96 k-points): 10 s on 16 vCPUs (Intel Xeon).", "r²SCAN+rVV10 relaxation (16 atoms, 24 k-points, 5 steps): 5 s on 16 vCPUs (AMD EPYC).", "r²SCAN+rVV10 single point with band energies (16 atoms, 24 k-points, bands at 60 k-points): 5 s on 16 vCPUs (AMD EPYC).", "r²SCAN+rVV10 single point with band energies (16 atoms, 24 k-points, bands at 5 k-points): 18 s on 4 vCPUs (Intel Xeon).", "Together these used 8.0 vCPU-minutes."]}}